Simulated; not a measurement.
{"formula": "MnSnF6", "space_group": "Fm-3m", "property": "lattice thermal conductivity", "of": {"temperature_K": 300}, "method": {"name": "harmonic phonons by finite displacements in r²SCAN+U", "program": "Our DFT code for the forces and phonopy 4.13 for the interpolation, with our own scripts for the force constants and sums", "known_error": "In our tests of r²SCAN, 11 of 136 crystals with a measured structure had an imaginary mode, and in 7 crystals whose lowest mode was at 20i to 73i cm⁻¹, VASP's lay within 9 cm⁻¹ of it."}, "notes": ["Its magnetic state has less symmetry than its space group, as has any distortion that comes with it, which can split modes, and where it makes two kinds of one named point, the softer is listed.", "The values leave out spin–orbit coupling.", "The remaining notes are on the crystal's structure and ground state.", "In our tests on five chlorides and bromides, the gap in r²SCAN with a U was up to 1.5 eV too narrow. We have tested no fluoride, whose gap may be several eV too narrow.", "r²SCAN+U can choose the wrong magnetic order, or give one to a crystal that really has none."], "caution": "Some of these results are doubtful; see the notes after them.", "structure": {"cell": {"a": 8.143}, "sites": [["Mn", "4a", 0, 0, 0], ["Sn", "4b", 0.5, 0.5, 0.5], ["F", "24e", 0.258, 0, 0]], "relaxed_in": "r²SCAN+U (U = 1.7 eV on Mn)", "starting_structure": "a calculated one from the Alexandria database"}, "values": {"conductivity_W_per_m_K": null}, "ground_state": {"method": "r²SCAN+U", "program": "our DFT code", "energy_above_hull_meV_per_atom": 11, "magnetic_order": "antiferromagnetic"}, "notes_on_the_results": {"notes": ["No conductivity was calculated, since the Boltzmann equation needs every phonon to be real.", "There are imaginary modes at 3 of the 4 wavevectors that were calculated. The lowest calculated mode is 44i cm⁻¹ at Γ. It has 100% of its kinetic energy on F. F moves furthest. So the crystal would distort at 0 K, unless zero-point motion prevents it. Heat can make such a structure stable, which harmonic phonons can't show.", "The remaining notes are on the crystal's structure and ground state.", "The crystal lies 11 meV per atom above another structure of this formula, one from the Materials Project in space group R-3."]}, "run_times": {"this_property": ["Our DFT code, r²SCAN+U single point (16 atoms, 64 k-points, spin-polarised): 26 s on 4 vCPUs (Intel Xeon).", "Our DFT code, r²SCAN+U single point, 24 runs (spin-polarised): from 10 s (16 atoms, 64 k-points) to 46 s (32 atoms, 32 k-points) on 16 vCPUs, summing to 11 min.", "Our DFT code, PBEsol+U single point, 2 runs (16 atoms, spin-polarised): 9 s (36 k-points) and 16 s (150 k-points) on 4 vCPUs (Intel Xeon).", "Our DFT code, PBEsol+U relaxation (16 atoms, 36 k-points, spin-polarised, 5 steps): 16 s on 4 vCPUs (Intel Xeon).", "Our DFT code, PBEsol+U single point with band energies (16 atoms, 150 k-points, bands at 65 k-points, spin-polarised): 13 s on 16 vCPUs (Intel Xeon).", "Our DFT code, PBEsol+U single point with band energies (16 atoms, 150 k-points, bands at 20 k-points, spin-polarised): 27 s on 4 vCPUs (Intel Xeon).", "Our DFT code, PBEsol+U DFPT permittivity and Born charges with their ground state (16 atoms, 64 k-points, further k-points of its own for the field's response, spin-polarised): 23 s on 16 vCPUs (Intel Xeon).", "phonopy, phonon spectrum and thermal properties from given force constants (8 atoms): 3 s on 4 vCPUs (AMD EPYC).", "phonopy, phonon density of states from given force constants (8 atoms): 2 s on 4 vCPUs (AMD EPYC).", "Together these used 3.1 vCPU-hours."]}}